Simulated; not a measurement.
{"formula": "Y2Ru3Ga4", "space_group": "Fmmm", "property": "magnetic ground state among collinear orders", "method": {"name": "r²SCAN", "program": "dft", "known_error": "On metals with no moment on V to Ni or in an f shell in our tests, it told rightly whether a magnet has a net moment or is an antiferromagnet in 4 of 7, gave moments to 7 of 18 that have no magnetic order, and made weak magnets' moments several times too large. Its competing phases and elements may have used any of our builds. Put on one zero, their energies agreed within 0.13 meV per atom in nine of ten, but about one magnetic run in fifty ended in another state."}, "notes": ["The moments are spins alone, and a site's is that within a sphere whose radius is about 0.4 of its atom's shortest bond.", "A label such as Ru1 counts that element's sites, in the structure's order.", "r²SCAN can give a metal moments that are too large, or that the real one lacks, and can choose the wrong order."], "caution": "Some of these results are doubtful; see the notes after them.", "structure": {"cell": {"a": 5.351, "b": 9.403, "c": 12.848}, "sites": [["Y", "8i", 0, 0, 0.3729], ["Ru", "4a", 0, 0, 0], ["Ru", "8e", 0.25, 0.25, 0], ["Ga", "16m", 0, 0.1728, 0.1633]], "relaxed_in": "r²SCAN", "starting_structure": "a calculated one from the Alexandria database"}, "values": {"magnetic_order": "antiferromagnetic", "kind_of_order_is_decided_in_this_method": false, "net_moment_μB_per_formula_unit": 0.0, "site_moments_μB": {"Y": [0.09, -0.09], "Ru1": [0.93, -0.93], "Ru2": [0.83, -0.83]}, "list_of_orders": [{"order": "parallel spins", "energy_meV_per_magnetic_atom": 0}, {"order": "the ground state's order (spins opposed in none of the Ru1–Ru2 pairs at 2.71 Å, none at 4.66 Å, none of the Ru2–Ru2 pairs at 4.72 Å and all at 6.39 Å)", "energy_meV_per_magnetic_atom": 1.0}, {"order": "spins opposed in all of the Ru2–Ru2 pairs at 4.72 Å and none at 6.39 Å (0.5 μB on only 2/3 of the Ru)", "energy_meV_per_magnetic_atom": 33}]}, "ground_state": {"method": "r²SCAN", "program": "dft", "energy_above_hull_meV_per_atom": 114}, "notes_on_the_results": {"notes": ["By their coarse meshes of k-points, the list's energies can be several meV off.", "The magnetic order is undecided, since the lowest states are too close to rank with confidence. One of them has a net moment of 2.1 μB per formula unit, and the values are for another. Spins are parallel out to 5.41 Å, and opposed in all of the Ru2–Ru2 pairs at 6.42 Å and in all of the Ru1–Ru1 pairs at 6.96 Å. The spins form alternating (001) layers, 6.4 Å apart.", "This is the lowest state found from 12 collinear starts. The list's distances and energies, per Ru, are from rougher runs with fewer k-points, on the structure relaxed from parallel spins. With the two compared states relaxed and with the full k-points, this state lies 1.3 meV per Ru below parallel spins. The list leaves out further states, from +37 up.", "The ground state leaves out spin–orbit coupling, which is strong on Ru, and can change or remove the moments, and with them the order and any gap."]}}